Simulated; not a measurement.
{"formula": "Tl6PoO6", "space_group": "R-3", "property": "relaxed structure and formation energy", "method": {"name": "r²SCAN", "program": "our DFT code", "known_error": "On oxides and halides in our tests, it missed measured formation enthalpies by 0.07 eV per atom and volumes by 1% on average."}, "notes": ["The values with spin–orbit coupling rest on a further run, with no atom moved. All the others leave it out. In our tests on six compounds, our DFT code and VASP differed by 0.01 eV per atom on average in the coupling's effect on the formation energy.", "The hull is built from a list of measured and predicted phases of these elements, in the same method. Most of those were relaxed by a learned potential and then loosely by DFT, which in a few left the potential's cell as it was.", "Without spin–orbit coupling, which lowers free atoms of Tl, Pb, Bi and Po, the cohesive energy is too high.", "The density takes Po's mass number as 209.", "Our list of phases has no other structure of this formula, so none was compared.", "Nearly all the compounds of Po from which the hull is built are copies of like elements' compounds, so a missing competing phase is likelier than usual.", "Polonium has no stable isotope, so this crystal is radioactive."], "caution": "Some of these results are doubtful; see the notes after them.", "values": {"formation_energy_eV_per_atom": -0.769, "energy_above_hull_meV_per_atom": 34, "cohesive_energy_eV_per_atom": 3.21, "band_gap_eV": 1.54, "gap_is_direct": false, "least_direct_gap_eV": 1.61, "density_g_per_cm3": 9.7, "volume_Å3_per_atom": 20.17, "magnetic_order": "none", "formation_energy_with_spin_orbit_eV_per_atom": -0.65, "band_gap_with_spin_orbit_eV": 1.51, "least_direct_gap_with_spin_orbit_eV": 1.58, "dimensions_of_bonding": 3, "is_polar": false, "nearest_neighbours_Å": {"Po–O": 2.07, "Tl–O": 2.48}, "neighbours": {"Tl": "4 O (2 at 2.48 to 2.55 and 2 at 2.86 to 2.99 Å, the nearest two 83° apart) [TlO₄, all to one side, with angles of 64 to 163°; 1 more O at 3.34 Å]", "Po": "6 O at 2.07 Å [PoO₆ octahedron]", "O": "1 Po at 2.07 Å and 4 Tl (2 at 2.48 to 2.55 and 2 at 2.86 to 2.99 Å)"}, "shortest_distances_of_other_pairs_Å": {"Tl–Tl": 3.64, "Tl–Po": 3.69}, "lowest_mixture_of_other_formulas": [{"formula": "Tl4O3", "space_group": "P2_1/m", "share_of_atoms": 0.538, "formation_energy_eV_per_atom": -0.727, "structure_is_from": "the Materials Project"}, {"formula": "Tl2Po2O5", "space_group": "P2_1/c", "share_of_atoms": 0.346, "formation_energy_eV_per_atom": -0.966, "structure_is_by_analogy": true}, {"formula": "Tl2O", "space_group": "R-3m", "share_of_atoms": 0.115, "formation_energy_eV_per_atom": -0.664, "structure_is_from": "the Materials Project"}], "energy_above_that_mixture_meV_per_atom": 34}, "structure": {"cell": {"a": 9.77, "c": 9.515}, "sites": [["Tl", "18f", 0.053, 0.2368, 0.6685], ["Po", "3a", 0, 0, 0], ["O", "18f", -0.0039, 0.8241, 0.8763]], "relaxed_in": "r²SCAN", "before_relaxation": {"source": "a guess, made by putting other elements into another crystal's structure, with its cell estimated from like compounds, by learned potentials and a fit to DFT's volumes", "space_group": "R-3", "cell": {"a": 9.669, "c": 10.72}, "sites": [["Tl", "18f", 0.0359, 0.2222, 0.7015], ["Po", "3a", 0, 0, 0], ["O", "18f", 0.0026, 0.828, 0.882]]}}, "notes_on_the_results": {"notes": ["DFT reaches this structure both by itself and after a learned potential has taken the relaxation's first steps. No distortion of lower symmetry was looked for, except any that an order of spins or orbitals brings, so the crystal may be unstable against one.", "Through its 4 O, Tl shares edges with 1 Tl and 2 Po, and corners with 10 Tl (Tl–O–Tl 82 to 155°). Through its 6 O, Po shares edges with 12 Tl.", "The formation energy is relative to hcp Tl, simple cubic Po and O₂ molecules.", "No moments survive from a start with parallel spins.", "The band gap is indirect, from a point near k = (0, 0.26, 0.57) to a point near k = (0, 0, 0.62). At their nearest, the two edges' k-points lie 0.20 Å⁻¹ apart. The least direct gap lies at a point near k = (0, 0.07, 0.53). Here k is in the reciprocal axes of the conventional cell.", "Spin–orbit coupling narrows the gap in r²SCAN little, if at all. In our tests on such compounds of Pb, Bi or Po, that gap was typically 20 to 30% narrower than HSE06's, which may itself be too wide."]}, "run_times": {"relaxation_and_ground_state": ["The learned potential PET-MAD, first guess at the structure, which DFT may not use (13 atoms): 16 s on 4 vCPUs (AMD EPYC).", "Our DFT code, r²SCAN single point, 4 runs (13 atoms): from 5 s (3×3×3 k-mesh) to 33 s (54 k-points, spin-polarised) on 4 vCPUs, summing to 75 s.", "Our DFT code, r²SCAN relaxation (13 atoms, 54 k-points, 8 steps): 20 s on 16 vCPUs (AMD EPYC).", "Our DFT code, r²SCAN relaxation, 2 runs (13 atoms, 3×3×3 k-mesh): 9 s (2 steps) and 38 s (8 steps) on 4 vCPUs (AMD EPYC).", "Our DFT code, r²SCAN single point with band energies (13 atoms, 54 k-points, bands at 63 k-points): 10 s on 16 vCPUs (AMD EPYC).", "Our DFT code, r²SCAN single point with band energies, 3 runs (13 atoms, 54 k-points): from 9 s (bands at 15 k-points) to 19 s (bands at 52 k-points) on 4 vCPUs (AMD EPYC), summing to 42 s.", "Our DFT code, r²SCAN+SOC single point with band energies (13 atoms, 3×3×3 k-mesh, bands at 13 k-points): 22 s on 16 vCPUs (AMD EPYC).", "Together these used 26 vCPU-minutes."]}}